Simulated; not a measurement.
{"formula": "Rh3Pb2S2", "space_group": "R-3m", "property": "orbital make-up of the electronic states", "method": {"name": "r²SCAN, with Löwdin's projections of the states", "program": "our DFT code", "known_error": "In our tests on 61 crystals, our DFT code and VASP agreed within 0.05 eV on a centre and 1 point on a share nine times in ten, but another choice of orbitals often changes a share by 10 to 60% of itself, and typically moves a centre by 0.1 eV, or by 0.3 for an early metal's d and 0.7 for a metal's p."}, "notes": ["Our DFT code projects the states on free atoms' orbitals, made orthogonal by Löwdin's method, and our own script averages over energy, so counts and shares are approximate.", "A shell's centre is the mean energy of the middle 80% of its filled states, over all its element's atoms, and its marks are the means around their 10% and 90% points. Its count includes its share of the bonds, so a formally empty shell has one too.", "Energies are from the Fermi level, and states are counted down to −12 eV, or −17 for Pb 6s, Pb 6p and S 3p. A shell may have gaps between its marks, so its centre is a mean and needn't be a level. Weight in a distant band can pull a mark far out, and the centre too.", "Densities of states are of both spins, and are converged to about 5%, except beside narrow peaks and in dips. Those at the Fermi level are averaged over about 0.1 eV, so beside a steep edge they take in its tail.", "The rest of the states lies in shells that aren't named, such as most elements' outer s, or in no orbital, as between the atoms. Most metals' empty p shells aren't projected on, so their neighbours' counts and shares take in part of that weight.", "These states are calculated without spin–orbit coupling, which would split Pb 6p."], "structure": {"cell": {"a": 5.746, "c": 13.972}, "sites": [["Rh", "9d", 0.5, 0, 0.5], ["Pb", "3a", 0, 0, 0], ["Pb", "3b", 0, 0, 0.5], ["S", "6c", 0, 0, 0.2824]], "relaxed_in": "r²SCAN", "starting_structure": "a calculated one from the Materials Project"}, "values": {"filled_shells": {"Rh 4d": {"electrons_per_atom": 8.2, "centre_eV": -2.77, "lower_mark_eV": -5.4, "upper_mark_eV": -1.1}, "Pb 6s": {"electrons_per_atom": 1.7, "centre_eV": -8.82, "lower_mark_eV": -9.8, "upper_mark_eV": -2.8}, "Pb 6p": {"electrons_per_atom": 2.1, "centre_eV": -3.7, "lower_mark_eV": -7.6, "upper_mark_eV": -1.3}, "S 3p": {"electrons_per_atom": 4.4, "centre_eV": -4.42, "lower_mark_eV": -6.6, "upper_mark_eV": -1.3}}, "states_at_the_fermi_level_per_eV_per_atom": 0.5, "mean_states_per_eV_per_atom_in_ranges_from_the_fermi_level": {"−1.5 to 0 eV": 0.67, "−0.3 to 0 eV": 0.41, "0 to 0.3 eV": 0.67, "0 to 1.5 eV": 0.41}, "shares_at_the_fermi_level_percent": {"Rh 4d": 62, "S 3p": 15, "Pb 6s": 10, "Pb 6p": 8, "the rest": 4}, "states_at_the_fermi_level_per_eV_per_atom_of_its_element": {"Rh 4d": 0.73, "Pb 6s": 0.17, "Pb 6p": 0.14, "S 3p": 0.27}}, "ground_state": {"method": "r²SCAN", "program": "our DFT code", "energy_above_hull_meV_per_atom": 0, "magnetic_order": "none"}, "notes_on_the_results": {"notes": ["Within 1.5 eV of the Fermi level the density of states, per eV and atom and averaged over about 0.1 eV, is highest (1.81) at the lower end of that range. Within 1.5 eV of the Fermi level it is lowest (0.077) at −0.50 eV."]}, "run_times": {"this_property": ["Our DFT code, r²SCAN single point with density of states (7 atoms, 8×8×8 k-mesh, 14×14×14 k-mesh for the density of states): 12 s on 16 vCPUs (AMD EPYC)."]}}